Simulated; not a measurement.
{"formula": "Fe3InGe2", "space_group": "P6/mmm", "property": "magnetocrystalline anisotropy and orbital moments", "method": {"name": "r²SCAN with spin–orbit coupling, in the projected form, by second variation, summed by tetrahedra, without the spins' canting", "program": "dft", "known_error": "On 20 ferromagnetic metals in our tests, given their measured structures and orders, it had the measured easy direction for 16 and the anisotropy constant within a factor of two for 10, but another order can reverse its sign. r²SCAN has no unique form for spins that can tilt. On 60 random magnets with small cells, in the DFT code but with smearing, older PAW data and coarser k-meshes, the spin–orbit part in its multicollinear form, which we trust less, differed from the projected form's by a median of 21%, and had the other sign for 6."}, "notes": ["The anisotropy is for 0 K, and includes the dipolar energy. We haven't tested the orbital moments against measurements.", "The remaining notes are on the crystal's structure and ground state.", "r²SCAN puts the magnetic metals Cr, Fe and Co too low in energy beside many of their compounds, so one that has been made can seem unstable, most of all where that element is among its competing phases.", "r²SCAN can give a metal moments that are too large, or that the real one lacks, and can choose the wrong order."], "caution": "Some of these results are doubtful; see the notes after them.", "structure": {"cell": {"a": 5.205, "c": 3.978}, "sites": [["Fe", "3f", 0.5, 0, 0], ["In", "1a", 0, 0, 0], ["Ge", "2d", "1/3", "2/3", 0.5]], "relaxed_in": "r²SCAN", "starting_structure": "a calculated one, made by putting other elements into a structure from the Materials Project or the Crystallography Open Database and relaxing it with the learned potential PET-OMat"}, "values": {"anisotropy_constant_MJ_per_m3": -0.68, "anisotropy_energy_meV_per_magnetic_atom": -0.13, "easy_plane_at_right_angles_to": "c", "direction_is_clear_of_the_k_point_error": true, "orbital_moments_μB": {"spins along c": {"Fe": 0.064, "In": -0.002}, "spins along a": {"Fe": 0.057, "In": -0.007}}}, "ground_state": {"method": "r²SCAN", "program": "dft", "energy_above_hull_meV_per_atom": 58, "magnetic_order": "antiferromagnetic"}, "notes_on_the_results": {"notes": ["In the calculated order, spins are parallel out to 2.60 Å, and opposed in all of the Fe–Fe pairs at 3.98 Å and in none at 4.51 Å. The real crystal's pattern can be another.", "Spin–orbit coupling is added to the collinear state by second variation. In r²SCAN the spin moments within atomic spheres are Fe ±2.35, In ±0.09 μB.", "The spins lie in the plane at right angles to c. Along c they cost 0.132 meV per magnetic atom more, so K = −0.68 MJ/m³, to within about 0.02 from the k-points and how they are summed.", "In meV per magnetic atom, the energy along a less that along c is made of −0.043 from spin–orbit coupling in second variation with smearing, −0.002 from removing the smearing and −0.086 from the dipolar fields between the atoms (without a sample's shape). Half the change in each element's spin–orbit energy is Fe +0.143, In −0.097, Ge −0.091. That splits what two elements cause together equally between them, and would add up to the first part if second order were exact.", "Orbital moments are means over a site's atoms, projected on orthogonalised (Löwdin) atomic orbitals, in second variation, and positive where parallel to the atom's spin.", "The elements' parts nearly cancel, so second variation may be far off a self-consistent result.", "The dipolar part is summed over the spin density of the run without spin–orbit coupling. It leaves out each atom's field on itself, taking an atom to be all the points that lie nearest to it. With touching spheres as the atoms, it would be −0.085 meV per magnetic atom, in place of −0.086.", "In its projected form, r²SCAN sees the spin density only along the direction that is being tested, so a tilt of the spins away from that direction has no exchange field. Symmetry lets the spins cant when they lie along some of these directions. The projected form leaves out the energy of that canting, which can exceed the whole anisotropy, and reverse its sign.", "The finest k-mesh has 1,960 points. The directions' energies are summed on it by tetrahedra, which have no smearing but converge more slowly with the k-mesh. The density, the spin and orbital moments and the elements' shares have a Gaussian smearing of 0.1 eV. The PAW data and the cutoff, of 561 eV, are the defaults of the DFT code."]}, "run_times": {"this_property": ["r²SCAN single point (12 atoms, 245 k-points, spin-polarised): 11 s on 4 vCPUs (Intel Xeon).", "NumPy and SciPy, dipolar sum over the spin density: 4 s on 4 vCPUs (Intel Xeon).", "r²SCAN single point with force-theorem magnetic anisotropy, continued from the converged state (12 atoms, 245 k-points, 1,960-point k-mesh for the non-self-consistent bands, spin-polarised): 2.0 min on 4 vCPUs (Intel Xeon).", "Together these used 9.1 vCPU-minutes."]}}